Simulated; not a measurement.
{"material": "amorphous In₆₁Mg₂₄Ga₈W₇ oxide", "family": "amorphous oxide semiconductors", "design": {"base": "In", "second": "Ga", "second_percent": 8, "third": "Mg", "third_percent": 24, "fourth": "W", "fourth_percent": 7}, "nominal_atomic_percent": {"Ga": 3.22, "In": 24.55, "Mg": 9.66, "O": 59.76, "W": 2.82}, "method": "One cell of this glass, which learned potentials quenched from the melt and DFT then relaxed. One cell's values scatter about the glass's. Springs kept the hot anions from pairing. So fast a quench leaves more disorder than a real glass has, and the composition may really crystallise or unmix. VASP then calculated the cells in r²SCAN+rVV10 at one k-point, without spin. A cell counts as relaxed if no force is over 0.15 eV/Å. A learned potential proposes how the ions follow a strain or a field, and directions in which it slides are pinned. That can leave one cell's modulus a fifth too high. The moduli are Voigt's averages, an upper bound. Neighbours are counted within 1.32 times the cation's usual distance to its three nearest anions, and their means are over the cations. The mean bond length averages each kind of bond's median. The formation energy is from the elements' crystals and molecules, whose runs had their own cutoff and k-meshes, with no correction. The electrons' responses are plain r²SCAN's. The spectrum is of independent electrons on a finer mesh, with the empty bands raised by HSE06's shift. Tauc's line is fitted where α is 30,000 to 200,000 per cm, and no gap is given where it ends well below the cells' lowest transitions. The index is at 633 nm, from ε∞ in a finite field, with that spectrum's dispersion.", "check_against_measurements": {"summary": "Against measurements on dense films and bulk glasses of oxides and oxynitrides, this method's mean error, and its root-mean-square error in a change, were: density 1% low and 5% (45 cases); Young's modulus 18% low and 21% (29 cases); index 1% high and 3% (34 cases); dielectric constant κ 3% low and 37% (76 cases); Tauc gap 13% low and 23% (31 cases, and 1 with no value). Over amorphous materials of all sorts, they were 1% high and 2% for 50 bond lengths, and 1% high and 13% for 53 coordination numbers. No formation energy or thermal conductivity was compared.", "properties": {"density": {"bar": "met", "least_change_taken_as_resolved": "12%"}, "Young's modulus": {"bar": "missed, with an error in a change of 21% (23% among films), against a bar of 11% and 64% for predicting no change", "least_change_taken_as_resolved": "26%"}, "refractive index": {"bar": "missed, with an error in a change of 4.1% among films, against a bar of 3.5% and 19% for predicting no change", "least_change_taken_as_resolved": "7%"}, "dielectric constant κ": {"bar": "missed, with an error in a change of 37% (45% among films), against a bar of 15% and 90% for predicting no change", "least_change_taken_as_resolved": "57%"}, "mean bond length": {"bar": "missed, with an error in a change of 2.7% among films, against a bar of 2% and 22% for predicting no change", "least_change_taken_as_resolved": "4%"}, "mean coordination number": {"bar": "missed, with an error in a change of 13% (15% among films), against a bar of 10% and 69% for predicting no change", "least_change_taken_as_resolved": "17%"}}}, "atoms_in_the_cell": {"Ga": 3, "In": 25, "Mg": 10, "O": 61, "W": 3}, "density_g_per_cm3": 6.1, "youngs_modulus_gpa": 118.432, "mean_coordination": 5.39, "mean_bond_length_angstrom": 2.098, "formation_energy_ev_per_atom": -2.079, "bulk_modulus_gpa": 104.539, "shear_modulus_gpa": 45.162, "failures": [], "structure_from_the_learned_potential": {"cubic_cell_side_angstrom": 11.0, "positions_angstrom": {"Ga": [[6.853, 7.48, 3.988], [6.032, 10.565, 3.477], [5.224, 9.761, 8.027]], "In": [[3.827, 4.253, 7.454], [9.153, 8.527, 1.753], [7.104, 6.23, 0.697], [6.104, 6.95, 8.282], [0.833, 6.56, 1.751], [2.201, 3.612, 4.355], [7.597, 1.343, 8.397], [9.552, 5.828, 4.082], [4.075, 4.911, 0.151], [0.839, 5.387, 6.753], [8.137, 2.51, 3.465], [0.622, 8.514, 4.675], [5.651, 1.778, 0.838], [9.006, 4.817, 8.942], [7.178, 4.732, 6.164], [2.234, 1.977, 0.805], [5.044, 3.908, 3.149], [2.346, 8.681, 7.744], [4.274, 1.458, 8.804], [10.795, 0.769, 2.676], [8.539, 10.726, 5.089], [10.153, 10.447, 7.819], [10.049, 3.947, 0.67], [10.868, 7.81, 9.689], [3.89, 6.906, 2.685]], "Mg": [[9.015, 7.597, 6.707], [10.091, 2.584, 5.986], [6.376, 3.906, 9.592], [2.086, 10.715, 9.928], [7.891, 9.191, 9.575], [3.954, 6.935, 5.9], [1.408, 5.334, 9.893], [1.58, 9.504, 1.596], [5.281, 1.669, 5.625], [9.729, 0.705, 0.131]], "O": [[6.275, 1.936, 9.922], [8.774, 3.97, 4.883], [3.991, 2.323, 6.957], [8.786, 10.964, 9.54], [3.505, 10.426, 8.426], [3.927, 0.686, 10.901], [1.67, 1.839, 2.945], [0.845, 0.338, 0.596], [3.201, 4.926, 3.175], [2.286, 8.145, 5.779], [3.277, 10.595, 2.166], [4.368, 8.052, 7.592], [5.327, 5.595, 1.73], [8.881, 0.892, 6.837], [5.041, 8.409, 1.623], [7.876, 6.669, 5.26], [10.602, 5.035, 2.375], [2.907, 9.203, 0.01], [5.606, 9.661, 10.186], [4.483, 10.636, 4.468], [7.469, 3.474, 7.984], [8.031, 6.141, 7.759], [6.902, 0.931, 4.407], [4.355, 3.715, 9.434], [5.865, 0.476, 7.492], [5.101, 7.192, 4.331], [4.01, 3.063, 1.259], [10.591, 6.684, 5.777], [6.853, 8.855, 7.938], [2.122, 0.246, 5.481], [2.035, 1.639, 9.417], [10.401, 3.924, 7.705], [10.372, 7.659, 3.239], [0.316, 1.471, 7.493], [9.937, 9.399, 5.868], [9.431, 8.492, 8.437], [0.131, 8.276, 0.683], [3.771, 2.087, 4.16], [1.059, 3.531, 10.912], [5.871, 10.9, 1.685], [1.354, 6.836, 8.476], [7.885, 6.79, 2.576], [5.355, 5.589, 6.913], [1.095, 10.266, 3.424], [9.304, 10.55, 1.756], [10.082, 2.356, 9.821], [5.985, 3.508, 4.951], [9.506, 2.207, 1.658], [2.428, 6.088, 0.382], [1.768, 4.089, 8.38], [10.488, 5.693, 10.244], [2.793, 5.263, 5.978], [0.833, 9.684, 8.834], [5.796, 5.871, 10.039], [8.125, 7.93, 0.034], [0.51, 3.769, 5.334], [7.298, 9.299, 3.938], [6.66, 3.011, 2.142], [9.708, 1.33, 4.356], [8.049, 4.468, 10.816], [2.088, 7.837, 2.772]], "W": [[0.599, 2.635, 8.817], [4.509, 9.796, 0.619], [2.836, 0.4, 3.919]]}}, "structure_relaxed_by_dft": {"cubic_cell_side_angstrom": 10.97, "positions_angstrom": {"Ga": [[6.845, 7.448, 3.976], [6.003, 10.528, 3.469], [5.209, 9.747, 7.969]], "In": [[3.828, 4.236, 7.405], [9.126, 8.491, 1.764], [7.085, 6.217, 0.691], [6.084, 6.946, 8.267], [0.841, 6.528, 1.767], [2.171, 3.596, 4.331], [7.583, 1.353, 8.368], [9.555, 5.772, 4.092], [4.07, 4.898, 0.148], [0.842, 5.386, 6.74], [8.127, 2.493, 3.444], [0.622, 8.487, 4.67], [5.654, 1.77, 0.841], [8.98, 4.821, 8.913], [7.145, 4.726, 6.144], [2.229, 1.986, 0.814], [5.01, 3.891, 3.146], [2.335, 8.663, 7.741], [4.257, 1.465, 8.781], [10.765, 0.761, 2.666], [8.509, 10.7, 5.081], [10.131, 10.428, 7.797], [10.011, 3.931, 0.663], [10.812, 7.798, 9.678], [3.883, 6.887, 2.67]], "Mg": [[8.982, 7.591, 6.687], [10.049, 2.575, 5.97], [6.36, 3.897, 9.561], [2.082, 10.692, 9.909], [7.847, 9.17, 9.538], [3.941, 6.916, 5.887], [1.411, 5.346, 9.859], [1.585, 9.467, 1.589], [5.26, 1.657, 5.609], [9.67, 0.698, 0.134]], "O": [[6.263, 1.932, 9.89], [8.73, 3.938, 4.876], [3.943, 2.301, 6.921], [8.747, 10.935, 9.514], [3.49, 10.413, 8.4], [3.933, 0.666, 10.885], [1.653, 1.836, 2.942], [0.856, 0.329, 0.596], [3.154, 4.92, 3.14], [2.283, 8.123, 5.775], [3.294, 10.543, 2.167], [4.348, 8.031, 7.586], [5.321, 5.57, 1.736], [8.864, 0.911, 6.81], [5.05, 8.371, 1.61], [7.867, 6.631, 5.245], [10.589, 4.986, 2.376], [2.905, 9.16, 10.966], [5.613, 9.621, 10.134], [4.468, 10.581, 4.495], [7.453, 3.475, 7.955], [8.004, 6.145, 7.743], [6.875, 0.938, 4.393], [4.348, 3.704, 9.396], [5.853, 0.497, 7.442], [5.088, 7.166, 4.321], [4.007, 3.054, 1.248], [10.562, 6.676, 5.774], [6.85, 8.844, 7.863], [2.117, 0.261, 5.49], [2.05, 1.647, 9.411], [10.381, 3.91, 7.697], [10.35, 7.613, 3.241], [0.324, 1.442, 7.505], [9.914, 9.378, 5.85], [9.397, 8.483, 8.41], [0.134, 8.247, 0.699], [3.773, 2.071, 4.119], [1.053, 3.526, 10.857], [5.885, 10.856, 1.666], [1.344, 6.829, 8.454], [7.874, 6.757, 2.559], [5.33, 5.593, 6.892], [1.109, 10.241, 3.419], [9.277, 10.513, 1.762], [10.04, 2.354, 9.805], [5.92, 3.512, 4.963], [9.47, 2.191, 1.646], [2.428, 6.085, 0.376], [1.771, 4.086, 8.349], [10.457, 5.682, 10.224], [2.781, 5.24, 5.932], [0.825, 9.662, 8.832], [5.777, 5.858, 10.015], [8.115, 7.909, 0.021], [0.468, 3.793, 5.297], [7.288, 9.269, 3.926], [6.642, 3.007, 2.147], [9.69, 1.323, 4.347], [8.02, 4.454, 10.788], [2.088, 7.825, 2.778]], "W": [[0.602, 2.64, 8.81], [4.51, 9.766, 0.602], [2.826, 0.381, 3.915]]}}, "run_times": ["melt and quench on the learned potential PET-MAD-S 1.6 (with VASP's single points, to correct its pressure), 6 runs (98 to 102 atoms): 2,486 to 5,239 s each on 16 vCPUs (AMD EPYC, Intel Xeon).", "r²SCAN+rVV10 relaxation in VASP, 6 runs (98 to 102 atoms): 981 to 5,202 s each on 16 vCPUs (AMD EPYC, Intel Xeon).", "r²SCAN response to a field in VASP, 4 runs (100 to 102 atoms): 1,862 to 3,369 s each on 16 vCPUs (AMD EPYC, Intel Xeon).", "r²SCAN+rVV10 force constants in VASP, 4 runs (100 to 102 atoms): 1,329 to 1,929 s each on 16 vCPUs (AMD EPYC, Intel Xeon).", "r²SCAN+rVV10 elastic constants in VASP, 6 runs (98 to 102 atoms): 2,420 to 5,415 s each on 16 vCPUs (AMD EPYC, Intel Xeon).", "HSE06 levels in VASP, 4 runs (100 to 102 atoms): 356 to 481 s each on 16 vCPUs (AMD EPYC).", "r²SCAN optical spectrum in VASP, 4 runs (100 to 102 atoms): 1,469 to 2,412 s each on 16 vCPUs (AMD EPYC, Intel Xeon)."]}